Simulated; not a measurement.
{"formula": "Ba2Ga", "space_group": "I4/mmm", "property": "relaxed structure and formation energy", "method": {"name": "r²SCAN+rVV10", "program": "dft", "known_error": "On layered crystals in our tests, it missed measured formation enthalpies by 0.08 eV per atom and volumes by 1.9% on average. Its competing phases and elements may have used any of our builds. Put on one zero, their energies agreed within 0.13 meV per atom in nine of ten, but about one magnetic run in fifty ended in another state."}, "notes": ["A learned potential took the relaxation's first steps, and DFT finished it. No distortion of lower symmetry was looked for, except any that an order of spins or orbitals brings, so the crystal may be unstable against one.", "The hull is built from a list of measured and predicted phases of these elements, in the same method. Most of those were relaxed by a learned potential and then loosely by DFT, which in a few left the potential's cell as it was.", "The states at the Fermi level are averaged over about 0.1 eV.", "The formation energy is relative to bcc Ba and α-Ga."], "caution": "Some of these results are doubtful; see the notes after them.", "structure": {"cell": {"a": 4.142, "c": 14.921}, "sites": [["Ba", "4e", 0, 0, 0.3768], ["Ga", "2a", 0, 0, 0]], "relaxed_in": "r²SCAN+rVV10", "before_relaxation": {"source": "a calculated one from the Alexandria database", "space_group": "I4/mmm", "cell": {"a": 4.191, "c": 14.986}, "sites": [["Ba", "4e", 0, 0, 0.3744], ["Ga", "2a", 0, 0, 0]]}}, "values": {"formation_energy_eV_per_atom": -0.324, "energy_above_hull_meV_per_atom": 22, "cohesive_energy_eV_per_atom": 2.82, "band_gap_eV": 0.0, "states_at_fermi_level_per_eV_per_atom": 0.65, "unenhanced_sommerfeld_coefficient_mJ_per_K2_per_mol_of_atoms": 1.54, "density_g_per_cm3": 4.47, "volume_Å3_per_atom": 42.67, "magnetic_order": "ferromagnetic", "kind_of_order_is_decided_in_this_method": false, "net_moment_μB_per_formula_unit": 0.09, "dimensions_of_bonding": 2, "is_polar": false, "nearest_neighbours_Å": {"Ba–Ga": 3.46}, "neighbours": {"Ba": "4 Ga at 3.46 Å and 5 Ba (1 at 3.68 and 4 at 4.14 Å)", "Ga": "8 Ba at 3.46 Å [cube]"}, "lowest_mixture_of_other_formulas": [{"formula": "Ba3Ga2", "space_group": "C2/c", "share_of_atoms": 0.833, "formation_energy_eV_per_atom": -0.416, "structure_is_by_analogy": true}, {"formula": "Ba", "share_of_atoms": 0.167}], "energy_above_that_mixture_meV_per_atom": 22}, "notes_on_the_results": {"notes": ["The strongest bonds, judged by their lengths, form layers, and the shortest contact between those is Ba–Ba at 4.79 Å.", "Another structure of this formula, one built by analogy with a form of Ba₂In, in space group Pnma, lies 1 meV per atom above the crystal, which counts as a tie, and its volume is about 7% smaller.", "The relaxed crystal is itself among the listed phases, one from Alexandria.", "The magnetic order is undecided, since no order with opposed spins was tried. DFT often gives a metal weak moments that the real one lacks, so this one's may not be real."]}, "run_times": {"relaxation_and_ground_state": ["The learned potential PET-MAD, first guess at the structure, which DFT may not use (3 atoms): 9 s on 4 vCPUs (Intel Xeon).", "r²SCAN+rVV10 single point, 5 runs (3 atoms): from 5 s (243 k-points, light settings) to 9 s (243 k-points, spin-polarised, light settings) on 4 vCPUs (AMD EPYC), summing to 38 s.", "r²SCAN+rVV10 relaxation, 2 runs (3 atoms, spin-polarised): 15 s (400 k-points, 6 steps) and 28 s (1,728 k-points, 5 steps) on 16 vCPUs (AMD EPYC).", "r²SCAN+rVV10 single point with band energies (3 atoms, 1,728 k-points, bands at 172 k-points, spin-polarised): 18 s on 16 vCPUs (AMD EPYC).", "Together these used 19 vCPU-minutes."]}}